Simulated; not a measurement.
{"formula": "NiPd4Ag2", "space_group": "Cmmm", "property": "magnetocrystalline anisotropy and orbital moments", "method": {"name": "r²SCAN with spin–orbit coupling, in the projected form, by second variation, summed by tetrahedra", "program": "dft", "known_error": "On 20 ferromagnetic metals in our tests, given their measured structures and orders, it had the measured easy direction for 16 and the anisotropy constant within a factor of two for 10, but another order can reverse its sign. r²SCAN has no unique form for spins that can tilt. On 60 random magnets with small cells, in the DFT code but with smearing, older PAW data and coarser k-meshes, the spin–orbit part in its multicollinear form, which we trust less, differed from the projected form's by a median of 21%, and had the other sign for 6. In the projected form, second variation came within 10% of self-consistent runs for 56 of the 58 of those that had both."}, "notes": ["These values belong to the calculated collinear order, which may well not be the real one, and another order would have others.", "The anisotropy is for 0 K, and includes the dipolar energy. We haven't tested the orbital moments against measurements.", "An element's sites are numbered as they come in the structure.", "The remaining notes are on the crystal's structure and ground state.", "r²SCAN can give a metal moments that are too large, or that the real one lacks, and can choose the wrong order."], "caution": "Some of these results are doubtful; see the notes after them.", "structure": {"cell": {"a": 2.78, "b": 27.692, "c": 2.768}, "sites": [["Ni", "2a", 0, 0, 0], ["Pd", "4i", 0, 0.1317, 0], ["Pd", "4j", 0, 0.44, 0.5], ["Ag", "4j", 0, 0.2943, 0.5]], "relaxed_in": "r²SCAN", "starting_structure": "a calculated one from the Alexandria database"}, "values": {"anisotropy_constant_MJ_per_m3": 0.03, "anisotropy_energy_meV_per_magnetic_atom": 0.02, "easy_axis": "c", "hard_axis": "b", "direction_is_clear_of_the_k_point_error": false, "spin_magnetisation_T": 0.19, "orbital_moments_μB": {"spins along c": {"Ni": 0.071, "Pd1": 0.009, "Pd2": 0.034}, "spins along a": {"Ni": 0.071, "Pd1": 0.008, "Pd2": 0.034}}}, "ground_state": {"method": "r²SCAN", "program": "dft", "energy_above_hull_meV_per_atom": 44, "magnetic_order": "ferromagnetic", "kind_of_order_is_decided_in_this_method": false}, "notes_on_the_results": {"notes": ["Spin–orbit coupling is added to the collinear state by second variation. In r²SCAN the spin moments within atomic spheres are Ni 1.13, Pd1 0.08, Pd2 0.30 μB.", "The easiest direction comes out as c. Spins along a cost 0.0198 meV per magnetic atom more, and along b, the hardest, 0.2657. The barrier between the first two is K = 0.0297 MJ/m³, to within about 0.0165 from the k-points and how they are summed. K is too near its error, so which direction is easier isn't settled.", "In meV per magnetic atom, the energy along a less that along c is made of +0.0175 from spin–orbit coupling in second variation with smearing, +0.0022 from removing the smearing and +0.0001 from the dipolar fields between the atoms (without a sample's shape). Half the change in each element's spin–orbit energy is Ni +0.0099, Pd +0.0080, Ag −0.0033. That splits what two elements cause together equally between them, and would add up to the first part if second order were exact.", "Orbital moments are means over a site's atoms, projected on orthogonalised (Löwdin) atomic orbitals, in second variation, and positive where parallel to the atom's spin.", "The anisotropy field 2|K|/M would be 0.386 T and the hardness 1.00, but no field, magnetic hardness or energy product is given as a value, since K's sign isn't settled.", "The dipolar part is summed over the spin density of the run without spin–orbit coupling. It leaves out each atom's field on itself, taking an atom to be all the points that lie nearest to it.", "In its projected form, r²SCAN sees the spin density only along the direction that is being tested, so a tilt of the spins away from that direction has no exchange field.", "By the DFT code's own check, the state without spin–orbit coupling may be unstable. No lower one was sought, and it could have another anisotropy.", "The finest k-mesh has 3,168 points. The directions' energies are summed on it by tetrahedra, which have no smearing but converge more slowly with the k-mesh. The density, the spin and orbital moments and the elements' shares have a Gaussian smearing of 0.1 eV. The PAW data and the cutoff, of 528 eV, are the defaults of the DFT code.", "The remaining notes are on the crystal's structure and ground state.", "The magnetic order is undecided, since the lowest states are too close to rank with confidence."]}, "run_times": {"this_property": ["r²SCAN single point (7 atoms, 396 k-points, spin-polarised): 47 s on 4 vCPUs (Intel Xeon).", "NumPy and SciPy, dipolar sum over the spin density: 6 s on 4 vCPUs (Intel Xeon).", "r²SCAN single point with force-theorem magnetic anisotropy, continued from the converged state, 2 runs (7 atoms, 396 k-points, spin-polarised): 2.2 min and 11 min (3,168-point k-mesh for the non-self-consistent bands) on 4 vCPUs (Intel Xeon).", "Together these used 55 vCPU-minutes."]}}